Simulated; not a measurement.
{"material": "amorphous Ti₀.₉Sc₀.₁O₁.₉₅ on 4H-SiC", "family": "amorphous insulators on GaN and silicon carbide", "design": {"channel": "4H-SiC", "host": "Ti", "guest": "Sc", "share": 0.1, "nitrogen": 0}, "what": "one cell of amorphous Ti₀.₉Sc₀.₁O₁.₉₅", "formula": "Sc4Ti32O70", "method": "Quenched from the melt with the learned potential PET-MAD, which also gave the vibrations, and relaxed with its cell in r²SCAN (our DFT code). The gap with vibrations is from one snapshot, so its difference from the gap at rest is noisy. A gap is at Γ. It passes over one filled level for every 20 anions, and up to as many empty ones that are spread over fewer than ten atoms. The number of empty levels that are passed over is 0 in r²SCAN, 0 in HSE06, and in dielectric-dependent PBE0 0 at rest and 1 in the snapshot. So those four gaps may not all end on the same level. With no empty level passed over in each, and the same filled ones, the gaps would be 3.36, 4.58, 5.11 and 4.91 eV. Our DFT code is version 0.2.0, and VASP is version 6.6.1, in our patched build r10. PET-MAD gives forces in two ways, as the gradient of its energy and by a quicker direct prediction, which needn't agree with it. This cell was quenched with the gradient, and the glasses in the method's own check against measurements with the direct forces. The optical permittivity is from r²SCAN in VASP.", "check_against_measurements": {"summary": "Barriers for holes were compared with 18 photoemission values from three groups, mostly of simple oxides on GaN. A change of insulator within one group's values was 0.63 eV off, against 1.03 eV for predicting no change, but among the metal oxides alone it was hardly better than predicting no change. Barriers for electrons failed the same check (1.6 eV off, no better than no change), and oxynitrides, the interface's own dipole and the other properties are unchecked.", "properties": {"barrier for holes": {"bar": "missed, with an error in a change of 0.63 eV, where 0.5 was allowed and predicting no change gives 1.03", "least_change_taken_as_resolved": "0.65 eV"}}, "failed": {"barrier for electrons": "an error in a change of 1.63 eV, against a bar of 0.50 and 1.60 for predicting no change"}}, "known_limit": "Against 12 measured cases on GaN and SiC, ten of this method's conduction edges were within about 0.8 eV, as often high as low. MgO's was about 3 eV too low, and that of an oxide of Al and Ti 1.5 eV too high. So a change in the barrier for electrons between insulators was no better than predicting none.", "caveats": ["By our own rule, a cell is partly crystallised if its cations' strongest Bragg peak is over half a perfect crystal's. Glassy ones have 0.15 to 0.4 of it, and some lie between.", "The hybrid's gaps of these glasses can miss those of real films by about 2 eV either way. Silica's is 9.9 eV against a measured 8.9 (Afanas'ev and Stesmans, 2000), and MgO's barriers on GaN are 2.3 eV for holes and 0.1 for electrons, against a measured 1.2 and 2.8 (Supardan and colleagues, 2019)."], "quench_ps": 14.1, "partly_crystallised": false, "density_g_cm3": 3.28, "optical_permittivity_zz": 4.433, "gap_ev": {"r2scan": 3.359, "hse06": 4.578, "dielectric_dependent_pbe0": 5.108, "dielectric_dependent_pbe0_with_vibrations": 4.92}, "cations": {"Sc": {"anions_around": 6.0, "median_bond_angstrom": 2.112}, "Ti": {"anions_around": 5.188, "median_bond_angstrom": 1.913}}, "largest_force_left_ev_angstrom": 0.045, "structure_from_learned_potential": {"lattice_angstrom": [[11.343, 0.0, 0.0], [0.0, 11.343, 0.0], [0.0, 0.0, 11.343]], "sites_fractional": [["O", 0.4706, 0.172, 0.8916], ["Ti", 0.3471, 0.1565, 0.9842], ["O", 0.41, 0.7967, 0.1571], ["O", 0.8392, 0.4132, 0.436], ["Ti", 0.1809, 0.438, 0.9926], ["Ti", 0.3867, 0.184, 0.3107], ["Ti", 0.7918, 0.8214, 0.1903], ["Ti", 0.7279, 0.3959, 0.556], ["Ti", 0.9406, 0.4701, 0.3267], ["Ti", 0.7546, 0.1194, 0.1218], ["O", 0.6549, 0.7054, 0.7873], ["O", 0.1737, 0.8378, 0.0089], ["O", 0.8453, 0.0356, 0.7], ["O", 0.384, 0.1886, 0.4789], ["O", 0.9577, 0.2174, 0.5617], ["O", 0.737, 0.7074, 0.0783], ["O", 0.4094, 0.0025, 0.0204], ["Ti", 0.0721, 0.1464, 0.9178], ["O", 0.8532, 0.8553, 0.8955], ["O", 0.4546, 0.7948, 0.4224], ["O", 0.3117, 0.3359, 0.9891], ["O", 0.218, 0.6994, 0.2025], ["O", 0.6904, 0.8002, 0.4818], ["Ti", 0.5, 0.7939, 0.8016], ["O", 0.4833, 0.9488, 0.7754], ["O", 0.5835, 0.371, 0.517], ["O", 0.7395, 0.3115, 0.7107], ["O", 0.5751, 0.0253, 0.4958], ["O", 0.8425, 0.9568, 0.1248], ["O", 0.491, 0.2063, 0.6689], ["O", 0.3312, 0.5723, 0.6709], ["O", 0.7226, 0.5604, 0.594], ["Ti", 0.2811, 0.7419, 0.0512], ["Ti", 0.1682, 0.8907, 0.556], ["Ti", 0.7433, 0.7483, 0.9175], ["O", 0.2712, 0.7838, 0.6139], ["O", 0.2477, 0.0992, 0.2956], ["O", 0.1023, 0.3904, 0.4368], ["O", 0.0274, 0.8215, 0.4738], ["Ti", 0.8618, 0.1941, 0.6933], ["O", 0.5147, 0.7303, 0.6363], ["Ti", 0.8862, 0.6023, 0.0713], ["O", 0.0781, 0.3025, 0.993], ["O", 0.8664, 0.783, 0.3279], ["O", 0.5908, 0.8467, 0.9363], ["O", 0.8535, 0.5546, 0.224], ["O", 0.3451, 0.347, 0.3075], ["Ti", 0.5679, 0.1973, 0.4917], ["Sc", 0.0585, 0.7617, 0.2997], ["O", 0.5093, 0.4535, 0.119], ["Ti", 0.9338, 0.3422, 0.0666], ["Ti", 0.3736, 0.3737, 0.1445], ["Ti", 0.9287, 0.9164, 0.7573], ["O", 0.7752, 0.1414, 0.2758], ["O", 0.6428, 0.868, 0.2467], ["Ti", 0.5745, 0.9001, 0.4049], ["Ti", 0.3755, 0.6779, 0.5622], ["O", 0.8411, 0.7921, 0.6469], ["Ti", 0.505, 0.9361, 0.1496], ["O", 0.2224, 0.8447, 0.3847], ["O", 0.251, 0.596, 0.9804], ["Ti", 0.3241, 0.1639, 0.6226], ["Ti", 0.3293, 0.7589, 0.3133], ["O", 0.9914, 0.4449, 0.6665], ["O", 0.7959, 0.436, 0.0382], ["O", 0.6255, 0.025, 0.0682], ["Ti", 0.6898, 0.7077, 0.6232], ["Ti", 0.8663, 0.8438, 0.4838], ["O", 0.3209, 0.616, 0.4095], ["O", 0.0043, 0.1474, 0.3394], ["Sc", 0.2142, 0.4859, 0.3366], ["O", 0.096, 0.0872, 0.075], ["O", 0.0635, 0.9229, 0.225], ["Ti", 0.2447, 0.6193, 0.8066], ["Ti", 0.5555, 0.0179, 0.9076], ["O", 0.0109, 0.9995, 0.8831], ["Sc", 0.013, 0.9111, 0.0451], ["Ti", 0.0716, 0.3374, 0.5825], ["Ti", 0.104, 0.0752, 0.2389], ["O", 0.2466, 0.0291, 0.5849], ["O", 0.9572, 0.7429, 0.1182], ["O", 0.168, 0.4693, 0.831], ["O", 0.3944, 0.2066, 0.1407], ["Ti", 0.5952, 0.2474, 0.7885], ["O", 0.6711, 0.1142, 0.8397], ["O", 0.8515, 0.6229, 0.9], ["Ti", 0.6368, 0.3897, 0.0377], ["O", 0.3677, 0.7363, 0.87], ["O", 0.6544, 0.2482, 0.0937], ["O", 0.7381, 0.2101, 0.5146], ["O", 0.5874, 0.3744, 0.8862], ["Sc", 0.9966, 0.5422, 0.8124], ["O", 0.973, 0.3529, 0.2169], ["O", 0.971, 0.2193, 0.8011], ["O", 0.0594, 0.5837, 0.3362], ["O", 0.8765, 0.1927, 0.041], ["O", 0.2257, 0.1375, 0.8756], ["O", 0.4639, 0.0001, 0.2825], ["O", 0.2284, 0.4569, 0.1577], ["Ti", 0.8609, 0.1469, 0.412], ["O", 0.1031, 0.6769, 0.7822], ["O", 0.2132, 0.2745, 0.6382], ["O", 0.0114, 0.506, 0.0121], ["O", 0.0629, 0.9078, 0.6753], ["O", 0.8489, 0.9962, 0.4594], ["O", 0.5489, 0.2081, 0.3386]]}, "structure_after_r2scan": {"lattice_angstrom": [[11.169, -0.011, 0.227], [-0.011, 11.41, -0.375], [0.227, -0.375, 11.266]], "sites_fractional": [["O", 0.4823, 0.1639, 0.8919], ["Ti", 0.3442, 0.1467, 0.9776], ["O", 0.4179, 0.7956, 0.1516], ["O", 0.8385, 0.372, 0.4261], ["Ti", 0.1901, 0.4367, 0.9881], ["Ti", 0.3785, 0.1827, 0.309], ["Ti", 0.8004, 0.8348, 0.2005], ["Ti", 0.7282, 0.3873, 0.5625], ["Ti", 0.9376, 0.4735, 0.3376], ["Ti", 0.7632, 0.1202, 0.1151], ["O", 0.6662, 0.6903, 0.7823], ["O", 0.1843, 0.8343, 0.0054], ["O", 0.8705, 0.006, 0.6659], ["O", 0.3654, 0.2011, 0.4823], ["O", 0.9339, 0.214, 0.5701], ["O", 0.7385, 0.7142, 0.0927], ["O", 0.4186, 0.999, 0.0056], ["Ti", 0.0657, 0.139, 0.9247], ["O", 0.8487, 0.8439, 0.8915], ["O", 0.4642, 0.7979, 0.4108], ["O", 0.3177, 0.3308, 0.9833], ["O", 0.2192, 0.7033, 0.1981], ["O", 0.6935, 0.8202, 0.5016], ["Ti", 0.5111, 0.78, 0.7979], ["O", 0.5147, 0.9343, 0.7663], ["O", 0.5763, 0.3808, 0.5367], ["O", 0.7379, 0.3146, 0.714], ["O", 0.5491, 0.0378, 0.4909], ["O", 0.8532, 0.9643, 0.1297], ["O", 0.4722, 0.2187, 0.676], ["O", 0.3243, 0.5682, 0.6527], ["O", 0.7457, 0.5571, 0.5671], ["Ti", 0.2887, 0.7381, 0.0492], ["Ti", 0.1764, 0.8931, 0.5611], ["Ti", 0.7399, 0.7398, 0.9247], ["O", 0.291, 0.7898, 0.6044], ["O", 0.2376, 0.0976, 0.3158], ["O", 0.0865, 0.3989, 0.4403], ["O", 0.0256, 0.8697, 0.4785], ["Ti", 0.8439, 0.1702, 0.7074], ["O", 0.5273, 0.7117, 0.6291], ["Ti", 0.8815, 0.6039, 0.0848], ["O", 0.0812, 0.3041, 0.9843], ["O", 0.8685, 0.8002, 0.3395], ["O", 0.5875, 0.8321, 0.941], ["O", 0.8509, 0.5563, 0.239], ["O", 0.3307, 0.3469, 0.3082], ["Ti", 0.5469, 0.211, 0.495], ["Sc", 0.0594, 0.7712, 0.3082], ["O", 0.5095, 0.4447, 0.1343], ["Ti", 0.9407, 0.3479, 0.071], ["Ti", 0.3675, 0.3684, 0.1466], ["Ti", 0.9373, 0.8966, 0.7544], ["O", 0.7656, 0.1665, 0.2662], ["O", 0.6456, 0.8878, 0.2516], ["Ti", 0.5861, 0.9041, 0.4149], ["Ti", 0.3844, 0.6722, 0.553], ["O", 0.8542, 0.7823, 0.6435], ["Ti", 0.5115, 0.9362, 0.1359], ["O", 0.2246, 0.8389, 0.3891], ["O", 0.2651, 0.5887, 0.9763], ["Ti", 0.307, 0.1785, 0.6288], ["Ti", 0.337, 0.7548, 0.3087], ["O", 0.9709, 0.4423, 0.6735], ["O", 0.7976, 0.4333, 0.0484], ["O", 0.6419, 0.0173, 0.0503], ["Ti", 0.707, 0.7004, 0.6176], ["Ti", 0.8611, 0.8854, 0.4959], ["O", 0.3278, 0.6151, 0.3969], ["O", 0.9958, 0.1608, 0.3378], ["Sc", 0.2072, 0.487, 0.3403], ["O", 0.1089, 0.0872, 0.0757], ["O", 0.0687, 0.9256, 0.2263], ["Ti", 0.2482, 0.6087, 0.8013], ["Ti", 0.5682, 0.0183, 0.8971], ["O", 0.0063, 0.9917, 0.8898], ["Sc", 0.0244, 0.9064, 0.0471], ["Ti", 0.0484, 0.3348, 0.5794], ["Ti", 0.1025, 0.0789, 0.2431], ["O", 0.2395, 0.0358, 0.5974], ["O", 0.9593, 0.7452, 0.1262], ["O", 0.1713, 0.4618, 0.8268], ["O", 0.3725, 0.2006, 0.1373], ["Ti", 0.591, 0.2536, 0.7849], ["O", 0.6866, 0.1199, 0.81], ["O", 0.8482, 0.6121, 0.9135], ["Ti", 0.6378, 0.3845, 0.0425], ["O", 0.3716, 0.7285, 0.8591], ["O", 0.6551, 0.2396, 0.0748], ["O", 0.7125, 0.2091, 0.5187], ["O", 0.5823, 0.3785, 0.8921], ["Sc", 0.9968, 0.535, 0.8242], ["O", 0.9906, 0.3668, 0.219], ["O", 0.9537, 0.1995, 0.8086], ["O", 0.055, 0.5937, 0.3486], ["O", 0.8938, 0.1914, 0.0432], ["O", 0.2246, 0.1316, 0.8687], ["O", 0.4526, 0.0215, 0.2531], ["O", 0.229, 0.4608, 0.157], ["Ti", 0.8456, 0.1745, 0.4061], ["O", 0.1043, 0.6676, 0.7927], ["O", 0.1862, 0.2801, 0.6431], ["O", 0.0142, 0.5073, 0.0184], ["O", 0.0848, 0.874, 0.696], ["O", 0.8186, 0.0177, 0.4336], ["O", 0.5372, 0.2211, 0.34]]}, "run_times": ["r²SCAN and HSE06 on the channel's crystal in our DFT code (8 atoms): 8 s on 16 vCPUs (Intel Xeon).", "melt and quench of the insulator on the channel with PET-MAD, 10 runs (283 atoms): 790 to 1,764 s each on 16 vCPUs (AMD EPYC, Intel Xeon).", "r²SCAN relaxation of the stack in our DFT code, 10 runs (379 atoms): 223 to 620 s each on 16 vCPUs (AMD EPYC, Intel Xeon).", "melt, quench and vibrations of the glass with PET-MAD, on its energy's gradient, 6 runs (106 atoms): 3,785 to 3,989 s each on 4 vCPUs (AMD EPYC).", "r²SCAN relaxation of the glass in our DFT code, 6 runs (106 atoms): 157 to 917 s each on 16 vCPUs (AMD EPYC, Intel Xeon).", "levels of the glass in our DFT code, once with HSE06 and twice with dielectric-dependent PBE0, 6 runs (106 atoms): 268 to 999 s each on 16 vCPUs (AMD EPYC, Intel Xeon)."]}